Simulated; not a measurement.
{"formula": "SrSiF6", "space_group": "R-3m", "property": "orbital make-up of the electronic states", "method": {"name": "r²SCAN, with Löwdin's projections of the states", "program": "our DFT code", "known_error": "In our tests on 61 crystals, our DFT code and VASP agreed within 0.05 eV on a centre and 1 point on a share nine times in ten, but another choice of orbitals often changes a share by 10 to 60% of itself, and typically moves a centre by 0.1 eV, or by 0.3 for an early metal's d and 0.7 for a metal's p."}, "notes": ["Our DFT code projects the states on free atoms' orbitals, made orthogonal by Löwdin's method, and our own script averages over energy, so counts and shares are approximate.", "A shell's centre is the mean energy of the middle 80% of its filled states, over all its element's atoms, and its marks are the means around their 10% and 90% points. Its count includes its share of the bonds, so a formally empty shell has one too.", "What a shell has below the lowest energy that is counted, as in the 2s bands of N, O and F, is left out, so its count can be short.", "Energies are from the valence-band top, and states are counted down to −12 eV. A shell may have gaps between its marks, so its centre is a mean and needn't be a level. Weight in a distant band can pull a mark far out, and the centre too.", "The shares of the highest filled and the lowest empty state are means over any states that are degenerate with them. Those within 0.3 eV can differ, since a flatter band nearby can outweigh that state.", "The empty d shell of Sr is projected on for the shares, and not for the counts.", "The d shell of Sr is wide enough to take in part of the neighbours' states, so its weight in the filled states can be too high.", "The remaining notes are on the crystal's structure and ground state.", "The gap of a halide in r²SCAN is typically 25 to 35% too narrow, by our tests."], "caution": "Some of these results are doubtful; see the notes after them.", "values": {"filled_shells": {"Si 3p": {"electrons_per_atom": 0.6, "centre_eV": -4.49, "lower_mark_eV": -4.8, "upper_mark_eV": -3.4}, "F 2p": {"electrons_per_atom": 5.7, "centre_eV": -2.32, "lower_mark_eV": -4.8, "upper_mark_eV": -0.7}}, "shares_within_0.3_eV_of_the_valence_band_top_percent": {"F 2p": 100}, "shares_within_0.3_eV_of_the_conduction_band_bottom_percent": {"F 2p": 3, "Sr 4d": 1, "the rest": 96}, "shares_of_the_highest_filled_state_percent": {"F 2p": 100}, "shares_of_the_lowest_empty_state_percent": {"F 2p": 2, "the rest": 98}}, "structure": {"cell": {"a": 6.968, "c": 6.643}, "sites": [["Sr", "3a", 0, 0, 0], ["Si", "3b", 0, 0, 0.5], ["F", "18h", 0.1129, 0.8871, 0.651]], "relaxed_in": "r²SCAN", "starting_structure": "a calculated one, made by putting other elements into a structure from the Materials Project or the Crystallography Open Database and relaxing it with the learned potential PET-OMat"}, "ground_state": {"method": "r²SCAN", "program": "our DFT code", "energy_above_hull_meV_per_atom": 0, "magnetic_order": "none"}, "notes_on_the_results": {"notes": ["The rest of the states lies in shells that aren't named, such as most elements' outer s, or in no orbital, as between the atoms. At the conduction-band bottom it is so large that the named shells are a poor description. Most metals' empty p shells aren't projected on, so their neighbours' counts and shares take in part of that weight.", "The remaining notes are on the crystal's structure and ground state.", "Learned potentials relaxed some other structures of this formula and put them higher, and DFT didn't calculate them, so one may still be lower."]}, "run_times": {"this_property": ["Our DFT code, r²SCAN single point with density of states, 2 runs (8 atoms, 6×6×6 k-mesh, 13×13×13 k-mesh for the density of states): 4 to 7 s each on 16 vCPUs (AMD EPYC).", "Of these, the runs added for the analysis of the shells (methods run: r²SCAN) used 64 vCPU-seconds.", "Of these, the runs added for the analysis of the band edges (methods run: r²SCAN) used 1.9 vCPU-minutes.", "A calculation may also rest on runs that weren't added for it."]}}